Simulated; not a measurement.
{"formula": "Pd3Cu6Au", "space_group": "P2_1/m", "property": "electric field gradients and quadrupole couplings", "method": {"name": "r²SCAN", "program": "our DFT code", "known_error": "These runs use's own PAW data, which differ from the ground state's."}, "notes": ["The gradients are for atoms at rest. Vzz is the tensor's principal value of largest size. A coupling is the size of eQVzz/h, for the isotope's tabulated quadrupole moment Q (Stone, IAEA, INDC(NDS)-0833, 2021). A site's number counts its element's sites in the structure's order.", "Spin–orbit coupling is left out, which can move the gradients at and beside Au. In our tests it moved some heavy elements' by next to nothing, and Bi's in Bi₂Se₃ by over half."], "values": {"sites": {"Pd1": {"Vzz_1e21_V_per_m2": 3.58, "asymmetry": 0.0, "isotope": "105Pd", "quadrupole_coupling_size_MHz": 57.2, "highest_NQR_line_MHz": 17.2}, "Pd2": {"Vzz_1e21_V_per_m2": 1.86, "asymmetry": 0.17, "isotope": "105Pd", "quadrupole_coupling_size_MHz": 29.7, "highest_NQR_line_MHz": 8.87}, "Pd3": {"Vzz_1e21_V_per_m2": 3.39, "asymmetry": 0.12, "isotope": "105Pd", "quadrupole_coupling_size_MHz": 54.0, "highest_NQR_line_MHz": 16.2}, "Cu1": {"Vzz_1e21_V_per_m2": 1.02, "asymmetry": 0.49, "isotope": "63Cu", "quadrupole_coupling_size_MHz": 5.44, "highest_NQR_line_MHz": 2.82}, "Cu2": {"Vzz_1e21_V_per_m2": 0.8, "asymmetry": 0.27, "isotope": "63Cu", "quadrupole_coupling_size_MHz": 4.23, "highest_NQR_line_MHz": 2.14}, "Cu3": {"Vzz_1e21_V_per_m2": -0.89, "asymmetry": 0.47, "isotope": "63Cu", "quadrupole_coupling_size_MHz": 4.75, "highest_NQR_line_MHz": 2.46}, "Cu4": {"Vzz_1e21_V_per_m2": 1.82, "asymmetry": 0.23, "isotope": "63Cu", "quadrupole_coupling_size_MHz": 9.68, "highest_NQR_line_MHz": 4.89}, "Cu5": {"Vzz_1e21_V_per_m2": 0.67, "asymmetry": 0.56, "isotope": "63Cu", "quadrupole_coupling_size_MHz": 3.54, "highest_NQR_line_MHz": 1.86}, "Cu6": {"Vzz_1e21_V_per_m2": 0.99, "asymmetry": 0.74, "isotope": "63Cu", "quadrupole_coupling_size_MHz": 5.28, "highest_NQR_line_MHz": 2.87}, "Au": {"Vzz_1e21_V_per_m2": 3.31, "asymmetry": 0.2, "Vzz_axis": "at 59° to its shortest bond (to Cu)", "isotope": "197Au", "quadrupole_coupling_size_MHz": 43.8, "highest_NQR_line_MHz": 22.0}}}, "structure": {"cell": {"a": 7.943, "b": 3.905, "c": 8.532, "beta": 95.32}, "sites": [["Pd", "2e", 0.0524, 0.25, 0.399], ["Pd", "2e", 0.2511, 0.25, 0.9906], ["Pd", "2e", 0.8478, 0.25, 0.8043], ["Cu", "2e", 0.1452, 0.25, 0.7006], ["Cu", "2e", 0.3516, 0.25, 0.2907], ["Cu", "2e", 0.5497, 0.25, 0.9079], ["Cu", "2e", 0.6539, 0.25, 0.1988], ["Cu", "2e", 0.7544, 0.25, 0.4987], ["Cu", "2e", 0.9494, 0.25, 0.1023], ["Au", "2e", 0.4459, 0.25, 0.6082]], "relaxed_in": "r²SCAN", "starting_structure": "a calculated one from the Alexandria database"}, "ground_state": {"method": "r²SCAN", "program": "our DFT code", "energy_above_hull_meV_per_atom": 23, "magnetic_order": "none"}, "notes_on_the_results": {"notes": ["By Löwdin's projections in our DFT code, Au's d orbitals hold 9.75 electrons, and dxy + dx²−y² − (dxz + dyz)/2 − dz² is −0.01, with z along the axis of Vzz. These counts move charge from anions to cations, so they compare only between sites with like neighbours, and to about 0.03 electron. A positive imbalance makes Vzz more positive, but uneven p orbitals, which aren't counted, often outweigh it.", "The gradient at Pd1, Pd2 and Pd3 is what is left of large parts that cancel. In our repeats of gradients over 0.3 × 10²¹ V/m² that passed our other checks, our DFT code's and VASP's sizes differed by over a quarter at 3 of 36 sites of Pd.", "The gradient at Au is less sure than the known error says. Those of linear gold(I) were 11 to 38% too small, and those of square-planar gold(III) up to 1.9 mm/s off, most of all where the measured one is near zero.", "At Pd1, Pd2, Pd3, Cu1, Cu2, Cu3, Cu4, Cu5 and Cu6, a coarser mesh of k-points may change the gradient by up to a quarter, or by 0.04 × 10²¹ V/m² where it is small."]}, "run_times": {"this_property": ["Our DFT code, r²SCAN single point with electric field gradients (20 atoms, 720 k-points): 2.1 min on 16 vCPUs (Intel Xeon).", "Our DFT code, r²SCAN single point with electric field gradients on a coarser k-mesh as a check (20 atoms, 336 k-points): 35 s on 16 vCPUs (Intel Xeon).", "Our DFT code, r²SCAN single point (20 atoms, 336 k-points): 92 s on 16 vCPUs (Intel Xeon).", "Together these used 68 vCPU-minutes."]}}